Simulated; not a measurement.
{"formula": "NaPb2ICl4", "space_group": "C2/m", "property": "orbital make-up of the electronic states", "method": {"name": "r²SCAN+rVV10, with Löwdin's projections of the states", "program": "our DFT code", "known_error": "In our tests on 61 crystals, our DFT code and VASP agreed within 0.05 eV on a centre and 1 point on a share nine times in ten, but another choice of orbitals often changes a share by 10 to 60% of itself, and typically moves a centre by 0.1 eV, or by 0.3 for an early metal's d and 0.7 for a metal's p."}, "notes": ["Our DFT code projects the states on free atoms' orbitals, made orthogonal by Löwdin's method, and our own script averages over energy, so counts and shares are approximate.", "A shell's centre is the mean energy of the middle 80% of its filled states, over all its element's atoms, and its marks are the means around their 10% and 90% points. Its count includes its share of the bonds, so a formally empty shell has one too.", "Energies are from the valence-band top, and states are counted down to −17 eV. A shell may have gaps between its marks, so its centre is a mean and needn't be a level. Weight in a distant band can pull a mark far out, and the centre too.", "The shares of the highest filled and the lowest empty state are means over any states that are degenerate with them. Those within 0.3 eV can differ, since a flatter band nearby can outweigh that state.", "The rest of the states lies in shells that aren't named, such as most elements' outer s, or in no orbital, as between the atoms. Most metals' empty p shells aren't projected on, so their neighbours' counts and shares take in part of that weight.", "These states are calculated without spin–orbit coupling, which would split I 5p and Pb 6p.", "The remaining notes are on the crystal's structure and ground state.", "Without spin–orbit coupling, the gap in r²SCAN+rVV10 of a halide of Tl or Pb is typically about 10% too narrow.", "With spin–orbit coupling a gap in r²SCAN+rVV10 is usually too narrow, so it needn't be nearer the real one than the gap without."], "caution": "The crystal's structure or ground state is in some doubt; see the notes after the results.", "values": {"filled_shells": {"Pb 6s": {"electrons_per_atom": 2.0, "centre_eV": -6.77, "lower_mark_eV": -8.1, "upper_mark_eV": -1.4}, "Pb 6p": {"electrons_per_atom": 1.3, "centre_eV": null, "lower_mark_eV": null, "upper_mark_eV": -1.7}, "I 5p": {"electrons_per_atom": 5.3, "centre_eV": -1.06, "lower_mark_eV": -3.4, "upper_mark_eV": -0.3}, "Cl 3p": {"electrons_per_atom": 5.5, "centre_eV": -2.58, "lower_mark_eV": -3.9, "upper_mark_eV": -1.6}}, "shares_within_0.3_eV_of_the_valence_band_top_percent": {"I 5p": 74, "Cl 3p": 20, "Pb 6s": 5, "Pb 6p": 1, "the rest": 1}, "shares_within_0.3_eV_of_the_conduction_band_bottom_percent": {"Pb 6p": 76, "Cl 3p": 9, "I 5p": 1, "the rest": 13}, "shares_of_the_highest_filled_state_percent": {"I 5p": 66, "Cl 3p": 24, "Pb 6s": 9, "the rest": 1}, "shares_of_the_lowest_empty_state_percent": {"Pb 6p": 81, "Cl 3p": 6, "the rest": 13}}, "structure": {"cell": {"a": 13.368, "b": 4.175, "c": 8.448, "beta": 110.68}, "sites": [["Na", "2a", 0, 0, 0], ["Pb", "4i", 0.1932, 0, 0.718], ["I", "2d", 0, 0.5, 0.5], ["Cl", "4i", 0.1728, 0, 0.3222], ["Cl", "4i", 0.3671, 0, 0.0459]], "relaxed_in": "r²SCAN+rVV10", "starting_structure": "a calculated one from the Alexandria database"}, "ground_state": {"method": "r²SCAN+rVV10", "program": "our DFT code", "energy_above_hull_meV_per_atom": 34, "magnetic_order": "none"}, "notes_on_the_results": {"notes": ["Part of Pb 6p lies far down, among the s bands, which pull its lower mark down to −14.3 eV, and can pull its centre too, which comes out at −4.59 eV, so neither is given as a value.", "The remaining notes are on the crystal's structure and ground state.", "The crystal's relaxation moved far from the starting structure."]}, "run_times": {"this_property": ["Our DFT code, r²SCAN+rVV10 single point with density of states (8 atoms, 196 k-points, 1,372-point k-mesh for the density of states): 28 s on 16 vCPUs (Intel Xeon)."]}}